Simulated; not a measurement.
{"formula": "Mg3ZnSe4", "space_group": "P-43m", "property": "Seebeck coefficient against doping and temperature", "of": {"carriers": "electrons"}, "method": {"name": "Boltzmann equation at a constant relaxation time, on HSE06's bands with spin–orbit coupling, as our own script fitted them to its levels and r²SCAN's", "program": "The DFT code and BoltzTraP2 26.3.1"}, "notes": ["BoltzTraP2 interpolated the bands from 65 k-points that symmetry leaves distinct, and misses further points near the edges by about 1 meV.", "Each mass is that of one parabolic band with as many electrons and the same conductivity or Seebeck coefficient.", "While one sign of carrier conducts, the coefficient depends on how the relaxation time changes with energy, and not on its length. The second set of values has scattering in proportion to the density of states, which in doped crystals missed measurements by more, nearly always falling short, and sometimes had the wrong sign.", "The highest power factor is sought among the dopings of 10¹⁷ to 10²¹ per cm³ that give the coefficient the carriers' own sign, and leave the Fermi level within 0.5 eV of the gap.", "Doping only moves the Fermi level in the static crystal's bands, which is crude at 10²¹ per cm³. Phonon drag and polarons are left out, and whether the crystal can be so doped or so heated isn't calculated.", "The remaining notes are on the crystal's structure and ground state.", "The gap in r²SCAN+rVV10 is typically 20 to 30% too narrow, by our tests."], "caution": "Some of these results are doubtful; see the notes after them.", "structure": {"cell": {"a": 5.857}, "sites": [["Mg", "3c", 0, 0.5, 0.5], ["Zn", "1a", 0, 0, 0], ["Se", "4e", 0.2434, 0.2434, 0.2434]], "relaxed_in": "r²SCAN+rVV10", "starting_structure": "a calculated one from the Alexandria database"}, "values": {"net_doping_per_cm3": [1e+18, 1e+19, 1e+20, 1e+21], "seebeck_coefficient_microvolt_per_K": {"300 K": [-283, -113, -29, null], "600 K": [-372, -186, -58, null], "900 K": [-427, -236, -86, null]}, "seebeck_coefficient_with_scattering_by_density_of_states_microvolt_per_K": {"300 K": [-234, -78, -12, null], "600 K": [-321, -139, -25, null], "900 K": [-372, -182, -40, null]}, "conductivity_over_relaxation_time_1e18_per_ohm_m_s": {"300 K": [0.14, 1.4, 11, null], "600 K": [0.14, 1.3, 11, null], "900 K": [0.13, 1.3, 11, null]}, "fermi_level_above_the_conduction_band_bottom_eV": {"300 K": [-0.02, 0.08, 0.36, null], "600 K": [-0.09, 0.05, 0.35, null], "900 K": [-0.19, 0.01, 0.34, null]}, "conductivity_mass_in_electron_masses": {"300 K": [0.2, 0.2, 0.25, null], "600 K": [0.21, 0.21, 0.25, null], "900 K": [0.22, 0.22, 0.26, null]}, "seebeck_mass_in_electron_masses": {"300 K": [0.19, 0.19, 0.21, null], "600 K": [0.19, 0.2, 0.21, null], "900 K": [0.2, 0.2, 0.22, null]}, "highest_power_factor_over_relaxation_time_1e10_W_per_m_K2_s": {"300 K": 1.8, "600 K": 4.9, "900 K": 8.7}, "doping_at_that_power_factor_per_cm3": {"300 K": 8e+18, "600 K": 2e+19, "900 K": 4e+19}, "seebeck_coefficient_at_that_power_factor_microvolt_per_K": {"300 K": -129, "600 K": -135, "900 K": -136}, "gap_of_these_bands_eV": 3.11}, "ground_state": {"method": "r²SCAN+rVV10", "program": "dft", "energy_above_hull_meV_per_atom": 31, "magnetic_order": "none"}, "notes_on_the_results": {"notes": ["The bands are r²SCAN's, corrected by a fit to HSE06's own levels at 34 k-points. Near the edges the fit misses a point that is left out of it by about 1 meV, on average.", "The bands have a gap of 3.11 eV, against a gap of 2.72 eV in r²SCAN with spin–orbit coupling.", "Within 0.3 eV of their bottom, the conduction bands have minima at Γ (one valley).", "A null Seebeck coefficient at one doping is where the Fermi level would lie over 0.5 eV beyond the gap, which wasn't calculated."], "on_the_method": {"known_error": "In our only tests with gaps over 1 eV in r²SCAN, on three oxides and TiCoSb, whose gaps reach 2.2 eV, it fell short of all 14 measured coefficients, typically by a third."}}, "run_times": {"this_property": ["r²SCAN single point, 2 runs (8 atoms): 7 s (54 k-points) and 27 s (256 k-points) on 4 vCPUs.", "r²SCAN single point with band energies, 2 runs (8 atoms, 54 k-points): 4 s (bands at 2 k-points) and 9 s (bands at 19 k-points) on 4 vCPUs.", "r²SCAN+SOC single point with band energies, 3 runs (8 atoms, 54 k-points): from 10 s (bands at 19 k-points) to 20 s (bands at 59 k-points) on 16 vCPUs (AMD EPYC), summing to 41 s.", "r²SCAN+SOC single point with band energies (8 atoms, 54 k-points, bands at 4 k-points): 14 s on 4 vCPUs (AMD EPYC).", "Gaussian-process model of a hybrid's correction to the bands, 3 runs: 1 to 2 s each on 4 vCPUs (AMD EPYC), summing to 5 s.", "HSE06+SOC single point with band energies, 2 runs (8 atoms, 3×3×3 k-mesh, light settings): 1.9 min (bands at 12 k-points) and 3.5 min (bands at 18 k-points) on 16 vCPUs (AMD EPYC).", "BoltzTraP2, band interpolation and Boltzmann transport (8 atoms, 24 bands, 65 irreducible k-points): 9 s on 4 vCPUs (AMD EPYC).", "BoltzTraP2, band interpolation and search for valleys (8 atoms, 24 bands, 65 irreducible k-points): 3 s on 4 vCPUs (AMD EPYC).", "Together these used 1.7 vCPU-hours."]}}